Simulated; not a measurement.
{"formula": "ZnSiN2", "space_group": "I-42d", "property": "surface energy and band edges", "of": {"face": "(1 0 1)", "terminations": ["N, with Si at 0.27 Å beneath it as cut", "Zn, with N at 0.49 Å beneath it as cut"]}, "method": {"name": "r²SCAN on a slab", "program": "dft"}, "notes": ["The cut breaks 14.4 Zn–N (2.04 Å) and 4.8 Si–N (1.75 Å) bonds per nm², for the two new faces together.", "The slab's two sides differ, so its energy and stress are their means, and any pair of numbers is in the order of the terminations.", "The slab is bare and stoichiometric. A learned potential (PET-OMat) chose its cut.", "The remaining notes are on the crystal's structure and ground state.", "The gap in r²SCAN is typically 20 to 30% too narrow, by our tests."], "caution": "Some of these results are doubtful; see the notes after them.", "structure": {"cell": {"a": 4.441, "c": 8.299}, "sites": [["Zn", "4a", 0, 0, 0], ["Si", "4b", 0, 0, 0.5], ["N", "8d", 0.3062, 0.25, 0.125]], "relaxed_in": "r²SCAN", "starting_structure": "a calculated one from the Alexandria database", "slab": {"atoms": 40, "thickness_A": 19.6, "surface_cell": {"a": 4.44, "b": 5.2, "gamma": 115.3}}}, "values": {"mean_surface_energy_J_per_m2": null, "ionisation_energy_eV": null, "electron_affinity_eV": null}, "ground_state": {"method": "r²SCAN", "program": "dft", "energy_above_hull_meV_per_atom": 7, "magnetic_order": "none"}, "notes_on_the_results": {"notes": ["As cut, the slab has an electric field inside, from a polar cut or from charge that passes between its sides, and it wasn't relaxed. Another termination of this face needn't have one. Such a field tilts a slab's levels, and makes its energy depend on its thickness. So its figures are unreliable, and none is given as a value.", "The remaining notes are on the crystal's structure and ground state.", "The crystal lies 7 meV per atom above another structure of this formula, one from the Materials Project in space group Pna2_1."], "on_the_method": {"known_error": "None applies, since it gives no value."}}, "run_times": {"this_property": ["The learned potential PET-OMat, first guess at the structure, which DFT may not use (8 atoms): 9 s on 4 vCPUs (Intel Xeon).", "The learned potential PET-OMat, screening and relaxations of candidate slabs, 3 runs (at most 128 atoms): from 53 s (1 face) to 8.3 min (13 faces) on 16 vCPUs, summing to 12 min.", "r²SCAN relaxation in a fixed cell, 6 runs (cell with vacuum): from 16 s (32 atoms, 16 k-points, 5 steps) to 47 s (48 atoms, 8 k-points, 18 steps) on 16 vCPUs (AMD EPYC), summing to 3.0 min.", "r²SCAN single point, 9 runs: from 5 s (8 atoms, 128 k-points) to 71 s (8 atoms, 2,431 k-points) on 4 vCPUs (AMD EPYC), summing to 3.1 min.", "r²SCAN single point, 10 runs: from 15 s (40 atoms, 20 k-points, cell with vacuum) to 4.5 min (80 atoms, 78 k-points, cell with vacuum) on 16 vCPUs (AMD EPYC), summing to 9.5 min.", "r²SCAN single point with band energies, 3 runs (cell with vacuum): from 37 s (48 atoms, 16 k-points, bands at 38 k-points) to 79 s (88 atoms, 10 k-points, bands at 21 k-points) on 16 vCPUs (AMD EPYC), summing to 3.0 min.", "r²SCAN single point with band energies (8 atoms, 75 k-points, bands at 1 k-point): 4 s on 4 vCPUs (AMD EPYC).", "HSE06 single point with band energies (8 atoms, 75 k-points, bands at 2 k-points): 10 s on 16 vCPUs (AMD EPYC).", "HSE06 single point, 3 runs (cell with vacuum): from 27 s (32 atoms, 9 k-points) to 47 s (48 atoms, 6 k-points) on 16 vCPUs (AMD EPYC), summing to 1.9 min.", "Together these used 8.2 vCPU-hours.", "These runs were for 5 cuts of its faces together."]}}